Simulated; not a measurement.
{"formula": "LiTaO3", "space_group": "R3c", "property": "orbital make-up of the electronic states", "method": {"name": "r²SCAN, with Löwdin's projections of the states", "program": "our DFT code", "known_error": "In our tests on 61 crystals, our DFT code and VASP agreed within 0.05 eV on a centre and 1 point on a share nine times in ten, but another choice of orbitals often changes a share by 10 to 60% of itself, and typically moves a centre by 0.1 eV, or by 0.3 for an early metal's d and 0.7 for a metal's p."}, "notes": ["Our DFT code projects the states on free atoms' orbitals, made orthogonal by Löwdin's method, and our own script averages over energy, so counts and shares are approximate.", "A shell's centre is the mean energy of the middle 80% of its filled states, over all its element's atoms, and its marks are the means around their 10% and 90% points. Its count includes its share of the bonds, so a formally empty shell has one too.", "What a shell has below the lowest energy that is counted, as in the 2s bands of N, O and F, is left out, so its count can be short.", "Energies are from the valence-band top, and states are counted down to −12 eV. A shell may have gaps between its marks, so its centre is a mean and needn't be a level. Weight in a distant band can pull a mark far out, and the centre too.", "The shares of the highest filled and the lowest empty state are means over any states that are degenerate with them. Those within 0.3 eV can differ, since a flatter band nearby can outweigh that state.", "The rest of the states lies in shells that aren't named, such as most elements' outer s, or in no orbital, as between the atoms. Most metals' empty p shells aren't projected on, so their neighbours' counts and shares take in part of that weight.", "These states are calculated without spin–orbit coupling, which would split Ta 5d.", "The remaining notes are on the crystal's structure and ground state.", "In a wide-gap oxide of Ti, V, Nb, Ta, Mo or W, the gap in r²SCAN is typically 0 to 15% below the measured edge of absorption, by our tests.", "With spin–orbit coupling a gap in r²SCAN is usually too narrow, so it needn't be nearer the real one than the gap without."], "caution": "The crystal's structure or ground state is in some doubt; see the notes after the results.", "values": {"filled_shells": {"Ta 5d": {"electrons_per_atom": 2.3, "centre_eV": -3.41, "lower_mark_eV": -4.7, "upper_mark_eV": -1.3}, "O 2p": {"electrons_per_atom": 5.0, "centre_eV": -1.96, "lower_mark_eV": -4.3, "upper_mark_eV": -0.3}}, "shares_within_0.3_eV_of_the_valence_band_top_percent": {"O 2p": 97, "Ta 5d": 1, "the rest": 2}, "shares_within_0.3_eV_of_the_conduction_band_bottom_percent": {"Ta 5d": 87, "O 2p": 10, "the rest": 2}, "shares_of_the_highest_filled_state_percent": {"O 2p": 99, "the rest": 1}, "shares_of_the_lowest_empty_state_percent": {"Ta 5d": 92, "O 2p": 8, "the rest": 1}}, "structure": {"cell": {"a": 5.137, "c": 13.801}, "sites": [["Li", "6a", 0, 0, 0], ["Ta", "6a", 0, 0, 0.2169], ["O", "18b", 0.0472, 0.3437, 0.2857]], "relaxed_in": "r²SCAN", "starting_structure": "a measured one from the Crystallography Open Database"}, "ground_state": {"method": "r²SCAN", "program": "our DFT code", "energy_above_hull_meV_per_atom": 0, "magnetic_order": "none"}, "notes_on_the_results": {"notes": ["The remaining notes are on the crystal's structure and ground state.", "Learned potentials relaxed some other structures of this formula and put them higher, and DFT didn't calculate them, so one may still be lower."]}, "run_times": {"this_property": ["Our DFT code, r²SCAN single point with density of states (10 atoms, 6×6×6 k-mesh, 13×13×13 k-mesh for the density of states): 17 s on 16 vCPUs (AMD EPYC)."]}}